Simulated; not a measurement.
{"formula": "Sc4MgRh2Ga", "space_group": "R-3m", "property": "relaxed structure and formation energy", "method": {"name": "r²SCAN", "program": "dft", "known_error": "On alloys and other crystals with few anions or none in our tests, it missed measured formation enthalpies by 0.05 eV per atom and volumes by 1.5% on average. Its competing phases and elements may have used any of our builds. Put on one zero, their energies agreed within 0.13 meV per atom in nine of ten, but about one magnetic run in fifty ended in another state."}, "notes": ["A learned potential took the relaxation's first steps, and DFT finished it. No distortion of lower symmetry was looked for, except any that an order of spins or orbitals brings, so the crystal may be unstable against one.", "The hull is built from a list of measured and predicted phases of these elements, in the same method. Most of those were relaxed by a learned potential and then loosely by DFT, which in a few left the potential's cell as it was.", "In our tests the cohesive energies of 22 transition metals missed by 0.4 eV per atom on average, and a compound carries its elements' errors in proportion.", "The states at the Fermi level are averaged over about 0.1 eV.", "A label such as Sc1 counts that element's sites, in the structure's order.", "The formation energy is relative to hcp Sc (ferromagnetic in r²SCAN, unlike the real metal; the moments lower that metal by about 40 meV per Sc atom), hcp Mg, fcc Rh and α-Ga.", "Our list of phases has no other structure of this formula, so none was compared."], "values": {"formation_energy_eV_per_atom": -0.659, "energy_above_hull_meV_per_atom": 89, "cohesive_energy_eV_per_atom": 4.6, "band_gap_eV": 0.0, "states_at_fermi_level_per_eV_per_atom": 0.54, "unenhanced_sommerfeld_coefficient_mJ_per_K2_per_mol_of_atoms": 1.27, "density_g_per_cm3": 5.45, "volume_Å3_per_atom": 18.28, "magnetic_order": "none", "dimensions_of_bonding": 3, "is_polar": false, "nearest_neighbours_Å": {"Sc–Rh": 2.82, "Sc–Ga": 2.83, "Sc–Mg": 2.89}, "neighbours": {"Sc1": "3 Ga at 2.85 Å, 4 Rh at 2.92 Å, 1 Mg at 2.95 Å and 6 Sc (3 at 3.26 and 3 at 3.31 Å)", "Sc2": "4 Rh (3 at 2.82 and 1 at 2.88 Å), 1 Ga at 2.83 Å, 3 Mg at 2.89 Å and 6 Sc (3 at 3.31 and 3 at 3.40 Å)", "Mg": "8 Sc (6 at 2.89 and 2 at 2.95 Å) and 6 Rh at 3.27 Å", "Rh": "8 Sc (3 at 2.82, 1 at 2.88 and 4 at 2.92 Å), 3 Mg at 3.27 Å and 3 Ga at 3.37 Å", "Ga": "8 Sc (2 at 2.83 and 6 at 2.85 Å) and 6 Rh at 3.37 Å"}, "lowest_mixture_of_other_formulas": [{"formula": "ScRh", "space_group": "Pm-3m", "share_of_atoms": 0.45, "formation_energy_eV_per_atom": -1.075, "structure_is_from": "the Materials Project"}, {"formula": "Sc8RhGa3", "space_group": "P6_3mc", "share_of_atoms": 0.3, "formation_energy_eV_per_atom": -0.615, "structure_is_by_analogy": true}, {"formula": "Sc3Ga2", "space_group": "I4/mcm", "share_of_atoms": 0.125, "formation_energy_eV_per_atom": -0.643, "structure_is_from": "the Materials Project"}, {"formula": "Mg", "share_of_atoms": 0.125}], "energy_above_that_mixture_meV_per_atom": 89}, "structure": {"cell": {"a": 4.677, "c": 23.164}, "sites": [["Sc", "6c", 0, 0, 0.1274], ["Sc", "6c", 0, 0, 0.378], ["Mg", "3a", 0, 0, 0], ["Rh", "6c", 0, 0, 0.2536], ["Ga", "3b", 0, 0, 0.5]], "relaxed_in": "r²SCAN", "before_relaxation": {"source": "a calculated one from the Alexandria database", "space_group": "R-3m", "cell": {"a": 4.702, "c": 23.207}, "sites": [["Sc", "6c", 0, 0, 0.1274], ["Sc", "6c", 0, 0, 0.3777], ["Mg", "3a", 0, 0, 0], ["Rh", "6c", 0, 0, 0.2537], ["Ga", "3b", 0, 0, 0.5]]}}, "notes_on_the_results": {"notes": ["No lower state came from starting with parallel or opposed spins."]}, "run_times": {"relaxation_and_ground_state": ["The learned potential PET-MAD, first guess at the structure, which DFT may not use (8 atoms): 11 s on 4 vCPUs (AMD EPYC).", "r²SCAN single point, 11 runs: from 7 s (8 atoms, 256 k-points, light settings) to 30 s (16 atoms, 128 k-points, spin-polarised, light settings) on 4 vCPUs (AMD EPYC), summing to 2.9 min.", "r²SCAN relaxation (8 atoms, 256 k-points, 5 steps): 14 s on 4 vCPUs (AMD EPYC).", "r²SCAN single point with band energies (8 atoms, 338 k-points, bands at 154 k-points): 17 s on 4 vCPUs (AMD EPYC).", "Together these used 14 vCPU-minutes."]}}